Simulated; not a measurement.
{"formula": "Ba5PtAg", "space_group": "P2_1/m", "property": "Bader charges", "method": {"name": "r²SCAN, with Bader's analysis of the density", "program": "our DFT code", "known_error": "In our tests on over 100 crystals, our DFT code's and VASP's mean charges of an element differed by 0.01 e in the median, and by about 0.3 e at most, in perchlorates, where our DFT code's match a calculation with all the electrons."}, "notes": ["Sites are numbered by element in the order of the structure's list, and are given only where an element's atoms differ by 0.05 e or more.", "A Bader charge is not an oxidation state: in a salt it's usually smaller, and in an alloy it also counts how the atoms share the space.", "Our own script averages the atoms' charges, and gives any maximum of the density on a bond between two like atoms of a non-metal or metalloid to those atoms.", "Electrons between the atoms, as in an electride, count as an atom's unless the density has a maximum there.", "The values leave out spin–orbit coupling.", "The remaining notes are on the crystal's structure and ground state.", "r²SCAN can give a metal moments that are too large, or that the real one lacks, and can choose the wrong order."], "caution": "The crystal's structure or ground state is in some doubt; see the notes after the results.", "values": {"mean_charges_e": {"Ba": 0.72, "Pt": -1.86, "Ag": -1.72}, "charges_of_unlike_sites_e": {"Ba1": 0.42, "Ba2": 0.76, "Ba3": 0.9, "Ba4": 0.96, "Ba5": 0.54}, "mean_basin_volumes_Å3": {"Ba": 48.3, "Pt": 45.8, "Ag": 53.0}}, "structure": {"cell": {"a": 10.874, "b": 4.695, "c": 13.348, "beta": 87.9}, "sites": [["Ba", "2e", 0.019, 0.25, 0.143], ["Ba", "2e", 0.3334, 0.25, 0.777], ["Ba", "2e", 0.3459, 0.25, 0.351], ["Ba", "2e", 0.6482, 0.25, 0.9409], ["Ba", "2e", 0.8826, 0.25, 0.4295], ["Pt", "2e", 0.5025, 0.25, 0.1533], ["Ag", "2e", 0.9066, 0.25, 0.6824]], "relaxed_in": "r²SCAN", "starting_structure": "a calculated one from the Alexandria database"}, "ground_state": {"method": "r²SCAN", "program": "our DFT code", "energy_above_hull_meV_per_atom": 47, "magnetic_order": "ferromagnetic", "kind_of_order_is_decided_in_this_method": false}, "notes_on_the_results": {"notes": ["The remaining notes are on the crystal's structure and ground state.", "The crystal's relaxation moved far from the starting structure.", "The magnetic order is undecided, since no order with opposed spins was tried."]}, "run_times": {"this_property": ["Our DFT code, r²SCAN single point with Bader charges (14 atoms, 140 k-points, spin-polarised): 12 min on 16 vCPUs (AMD EPYC)."]}}